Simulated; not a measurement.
{"material": "amorphous As₇Sb₇Te₈₆", "family": "infrared chalcogenide glasses", "design": {"base": "Te", "second": "Sb", "second_percent": 7, "third": "As", "third_percent": 7, "fourth": null, "fourth_percent": 0}, "nominal_atomic_percent": {"As": 7.0, "Sb": 7.0, "Te": 86.0}, "method": "One cell of this glass. A learned potential (a NEP) made a melt of about 100 atoms at 1400 K. The DFT code then cooled it on r²SCAN+rVV10's own forces, from 1200 to 300 K at 14 K/ps under 0.3 GPa, at Γ, with large-core PAW datasets, a cutoff of 300 eV, a smearing of 0.15 eV, steps of 12 fs and a loose convergence of the electrons. It then relaxed the atoms and the volume at 0 K, with its usual datasets. One cell's values scatter about the glass's. The load was chosen to bring six trial glasses near their measured densities when a learned potential cooled them. So fast a quench leaves more disorder than a real glass has, and the composition may really crystallise or unmix. The DFT code calculated the cells in r²SCAN+rVV10 at Γ, without spin. A cell counts as relaxed if no force is over 0.15 eV/Å. A learned potential proposes how the ions follow a strain or a field, and directions in which it slides are pinned. That can leave one cell's modulus a fifth too high. The moduli are Voigt's averages, an upper bound. Neighbours are counted within 0.4 Å of the sum of their covalent radii but not across four-membered rings, and their means are over the atoms. The mean bond length averages each kind of bond's median. The formation energy is from the elements' crystals, in the same build and at the same cutoff but on their own k-meshes, with no correction. The electrons' responses are plain r²SCAN's. ε∞ and the Born charges are by perturbation theory, on a shifted 2×2×2 mesh. The spectrum is the DFT code's, of independent electrons on a 2×2×2 mesh, with the empty bands raised by HSE06's shift. Tauc's line is fitted where α is 100,000 to 400,000 per cm. The index is at 1550 nm, from that spectrum alone. The index leaves out the defects' absorption, below the Tauc gap or under 0.25 eV in r²SCAN. From that cut up to the foot of the range of Tauc's fit, or to 0.2 eV above the cut if that is higher, ε₂ is capped by a curve of Tauc's form, (1 − cut/E)², which is scaled to meet the spectrum there, so that ε₂ falls to zero with no step. That shape is a choice. The cut, and the share of ε₂ that the cap keeps, are the whole glass's. A nearly gapless cell's index can be a fifth from the others'. The gap between a cell's HSE06 levels is left out where its gap at Γ in r²SCAN+rVV10 is under 0.25 eV, as such a cell may have a lower state with spin.", "check_against_measurements": "None of these values has been checked against measurements.", "atoms_in_the_cell": {"As": 7, "Sb": 7, "Te": 86}, "density_g_per_cm3": 5.601, "youngs_modulus_gpa": null, "mean_coordination": 2.34, "mean_bond_length_angstrom": 2.806, "formation_energy_ev_per_atom": 0.096, "refractive_index": 4.759, "tauc_gap_ev": 0.633, "bulk_modulus_gpa": null, "shear_modulus_gpa": null, "hse06_gap_between_levels_at_gamma_ev": null, "failures": ["It gave no response to a field. Its gap in r²SCAN is under 0.25 eV, at Γ or on a 2×2×2 mesh, which is too narrow for a response to a field."], "structure_relaxed_by_dft": {"cubic_cell_side_angstrom": 15.413, "positions_angstrom": {"As": [[13.669, 5.421, 7.839], [8.692, 5.564, 3.101], [0.744, 0.433, 4.672], [7.582, 11.111, 10.119], [0.911, 11.221, 2.574], [9.195, 8.82, 5.499], [11.614, 8.424, 8.206]], "Sb": [[1.712, 8.696, 12.31], [12.198, 4.844, 10.044], [7.422, 0.107, 0.31], [3.453, 0.258, 4.395], [13.175, 0.772, 11.257], [2.951, 8.352, 2.54], [5.003, 2.336, 12.441]], "Te": [[4.293, 1.007, 10.038], [15.239, 0.483, 13.228], [0.374, 2.997, 5.134], [13.852, 7.605, 9.377], [1.748, 6.303, 7.485], [4.462, 11.698, 3.828], [9.291, 15.049, 6.815], [6.58, 2.959, 5.788], [3.854, 7.605, 6.292], [3.516, 11.93, 9.892], [14.018, 6.198, 13.139], [6.619, 5.441, 14.533], [9.397, 3.224, 0.632], [4.133, 4.772, 0.169], [6.681, 1.858, 8.773], [7.11, 0.101, 4.368], [12.555, 15.396, 5.872], [9.363, 9.446, 2.965], [6.374, 13.454, 9.882], [6.784, 3.767, 3.022], [13.077, 4.644, 3.791], [9.901, 6.16, 13.023], [4.22, 6.244, 3.912], [8.539, 7.787, 11.125], [3.332, 13.927, 6.622], [1.798, 4.015, 2.765], [9.61, 12.615, 15.314], [11.769, 3.896, 14.757], [13.932, 1.894, 7.42], [6.979, 4.348, 10.084], [6.502, 14.411, 7.072], [11.689, 10.994, 3.152], [15.196, 3.185, 0.988], [4.17, 7.503, 11.557], [10.476, 13.623, 2.987], [14.204, 9.061, 3.509], [2.675, 10.726, 14.071], [14.675, 9.452, 6.216], [10.808, 3.135, 4.624], [7.326, 0.284, 12.874], [0.187, 10.393, 0.193], [11.995, 6.283, 1.618], [12.376, 12.119, 14.871], [3.81, 2.787, 5.751], [12.227, 13.272, 12.334], [9.105, 3.143, 11.538], [0.188, 3.281, 13.26], [11.301, 1.43, 13.328], [12.079, 6.714, 6.154], [1.308, 10.098, 9.855], [10.239, 14.198, 9.309], [14.404, 13.001, 3.165], [14.251, 11.59, 11.118], [14.68, 6.422, 0.539], [7.765, 6.633, 5.306], [5.471, 9.718, 2.179], [2.672, 7.12, 15.41], [7.251, 10.563, 6.029], [1.192, 0.325, 7.513], [7.557, 7.092, 1.138], [10.688, 2.51, 9.339], [10.829, 8.217, 14.681], [5.664, 13.358, 12.902], [5.008, 1.503, 0.852], [0.156, 12.048, 6.281], [0.887, 0.648, 1.695], [0.243, 6.591, 3.445], [9.964, 11.495, 8.991], [7.412, 9.541, 13.882], [6.362, 12.901, 0.247], [14.113, 14.378, 0.767], [2.832, 13.086, 2.053], [6.348, 9.519, 8.375], [7.744, 13.005, 3.281], [2.961, 4.204, 8.827], [2.123, 13.918, 11.397], [2.882, 4.942, 11.531], [13.025, 8.808, 13.084], [15.403, 13.831, 9.6], [5.232, 10.385, 12.307], [3.39, 0.775, 14.161], [9.182, 11.385, 12.826], [10.517, 1.47, 2.458], [14.703, 3.158, 10.429], [9.785, 6.655, 8.877], [13.115, 13.136, 7.312]]}}, "notes_on_the_results": {"why_null": "Values of hse06_gap_between_levels_at_gamma_ev that aren't known to be sound are left out. Values of youngs_modulus_gpa, bulk_modulus_gpa and shear_modulus_gpa that aren't known to be sound are left out."}, "run_times": ["melt and quench on a learned NEP in LAMMPS, and an anneal on PET-MAD-S 1.6, of which only 4 hot melts are used here, 6 runs (100 atoms): 735 to 903 s each on 4 vCPUs (AMD EPYC, Intel Xeon).", "r²SCAN+rVV10 dynamics in the DFT code, for one of a quench's four stages, 16 runs (100 atoms): 175 to 236 s each on one H100.", "r²SCAN+rVV10 relaxation, 4 runs (100 atoms): 294 to 468 s each on 8 vCPUs (Intel Xeon).", "r²SCAN optical spectrum and HSE06 levels in the DFT code, 4 runs (100 atoms): 163 to 254 s each on 16 vCPUs (AMD EPYC, Intel Xeon).", "r²SCAN+rVV10 elastic constants in the DFT code, with the ions' moves proposed by the learned potential PET-MAD-S 1.6, 4 runs (100 atoms): 206 to 640 s each on 16 vCPUs (AMD EPYC, Intel Xeon).", "r²SCAN response to a field in the DFT code, 3 runs (100 atoms): 26 to 51 s each on one H100.", "r²SCAN+rVV10 force constants in the DFT code, along moves proposed by the learned potential PET-MAD-S 1.6, 3 runs (100 atoms): 209 to 275 s each on 16 vCPUs (AMD EPYC, Intel Xeon)."]}